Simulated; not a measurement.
{"formula": "Sc4IrZnGa2", "space_group": "R-3m", "property": "surface energy and work function", "of": {"face": "(0 0 0 1)", "termination": "half a plane of Zn, with Sc at 1.04 Å beneath it as cut"}, "method": {"name": "r²SCAN on a slab", "program": "dft", "known_error": "In our r²SCAN tests, work functions were 0.2 eV too low on average and up to 0.7 (37 faces of 16 crystals), and five elements' mean surface energies within 21% of measurement; compounds' are untested."}, "notes": ["The surface stress is rough: in our test on one face of a metal, it went from 0.8 to 1.9 N/m with the mesh and the thickness.", "The cut leaves half of one plane on each side, and a face that ends in a whole plane can have very different values.", "The cut breaks 21.1 Sc–Zn (2.89 to 2.92 Å), 15.8 Sc–Sc (3.40 Å), 15.8 Zn–Ga (3.25 Å) and 10.6 Sc–Ga (2.85 Å) bonds per nm², for the two new faces together.", "The slab is bare and stoichiometric. A learned potential (PET-OMat) chose its cut and starting positions, from which r²SCAN relaxed it. A reconstruction may have been missed, and no other thickness was tried.", "The values leave out spin–orbit coupling."], "structure": {"cell": {"a": 4.676, "c": 22.815}, "sites": [["Sc", "6c", 0, 0, 0.1213], ["Sc", "6c", 0, 0, 0.3722], ["Ir", "3a", 0, 0, 0], ["Zn", "3b", 0, 0, 0.5], ["Ga", "6c", 0, 0, 0.2462]], "relaxed_in": "r²SCAN", "starting_structure": "a calculated one from the Alexandria database", "slab": {"atoms": 32, "thickness_A": 15.2, "surface_cell": {"a": 4.68, "b": 8.1, "gamma": 90.0}}}, "values": {"surface_energy_J_per_m2": 1.43, "work_function_eV": 3.59, "tensile_surface_stress_averaged_over_directions_N_per_m": 1.2, "outer_atoms_move_out_from_slab_middle_A": {"Zn": -0.33}}, "ground_state": {"method": "r²SCAN", "program": "dft", "energy_above_hull_meV_per_atom": 22, "magnetic_order": "none"}, "notes_on_the_results": {"notes": ["Another cut of this face gives 1.51 J/m², as the mean of its two sides."]}, "run_times": {"this_property": ["The learned potential PET-OMat, first guess at the structure, which DFT may not use (8 atoms): 10 s on 4 vCPUs (AMD EPYC).", "The learned potential PET-OMat, screening and relaxations of candidate slabs, 3 runs (at most 112 atoms): from 28 s (1 face) to 4.5 min (15 faces) on 16 vCPUs (AMD EPYC), summing to 5.6 min.", "r²SCAN relaxation in a fixed cell, 5 runs (cell with vacuum): from 19 s (16 atoms, 64 k-points, 4 steps) to 95 s (32 atoms, 40 k-points, 8 steps) on 16 vCPUs, summing to 4.9 min.", "r²SCAN single point, 8 runs: from 26 s (16 atoms, 144 k-points, cell with vacuum) to 2.8 min (24 atoms, 84 k-points, cell with vacuum) on 16 vCPUs (Intel Xeon), summing to 13 min.", "r²SCAN single point, 2 runs (8 atoms): 88 s (1,296 k-points) and 92 s (1,372 k-points) on 4 vCPUs (Intel Xeon).", "Together these used 6.4 vCPU-hours.", "These runs were for 5 cuts of its faces together."]}}